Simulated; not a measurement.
{"formula": "KMgSb", "space_group": "P4/nmm", "property": "effective masses", "method": {"name": "r²SCAN+rVV10 without spin–orbit coupling or phonons, as the bare bands' conductivity masses, averaged over each edge's carriers at 300 K", "program": "The DFT code and BoltzTraP2 26.3.1", "known_error": "In our tests against HSE06 with spin–orbit coupling, r²SCAN's mean masses were 8% off for the electrons of 12 semiconductors and 13% off for the holes of nine, which were mostly too light."}, "notes": ["A carrier's mass is the harmonic mean over directions.", "The distance to the next band is the least at one k-point, among the states within 0.1 eV of the edge.", "Spin–orbit coupling on its heavy atoms can change the masses markedly.", "Spin–orbit coupling splits a degenerate valence top, and can make the holes' density-of-states mass lighter.", "Values are capped at 50 mₑ. A heavier mass is only rough, and the interpolation's noise can make it far too light.", "The remaining notes are on the crystal's structure and ground state.", "The gap in r²SCAN+rVV10 is typically 20 to 30% too narrow, by our tests.", "With spin–orbit coupling a gap in r²SCAN+rVV10 is usually too narrow, so it needn't be nearer the real one than the gap without."], "values": {"electron_mass_mₑ": 0.32, "electron_masses_by_direction_mₑ": {"in the ab plane": 0.23, "along c": 1.5}, "electron_density_of_states_mass_mₑ": 0.41, "effective_density_of_conduction_states_at_300_K_per_cm3": 6.6e+18, "conduction_bottom_at": "Γ", "distance_to_the_next_conduction_band_eV": 0.21, "hole_mass_mₑ": 0.62, "hole_masses_by_direction_mₑ": {"in the ab plane": 0.41, "along c": "over 50"}, "hole_density_of_states_mass_mₑ": 3.5, "effective_density_of_valence_states_at_300_K_per_cm3": 1.7e+20, "valence_top_at": "Z", "distance_to_the_next_valence_band_eV": 0.0}, "structure": {"origin_choice": 2, "cell": {"a": 4.798, "c": 8.18}, "sites": [["K", "2c", 0.25, 0.25, 0.353], ["Mg", "2a", 0.75, 0.25, 0], ["Sb", "2c", 0.25, 0.25, 0.7987]], "relaxed_in": "r²SCAN+rVV10", "starting_structure": "a measured one from the Crystallography Open Database"}, "ground_state": {"method": "r²SCAN+rVV10", "program": "dft", "energy_above_hull_meV_per_atom": 0, "magnetic_order": "none"}, "notes_on_the_results": {"notes": ["Holes, whose edge lies at Z: 0.41 mₑ in the ab plane and 73 along c, with a harmonic mean of 0.62. Their density-of-states mass, with all bands and valleys, is 3.51 mₑ. Two bands meet at the edge."]}, "run_times": {"this_property": ["r²SCAN+rVV10 single point with band energies, 2 runs (6 atoms, 75 k-points): 4 s (bands at 1 k-point) and 6 s (bands at 40 k-points) on 4 vCPUs (AMD EPYC).", "r²SCAN+rVV10 single point with band energies, 5 runs (6 atoms, 75 k-points): from 6 s (bands at 246 k-points) to 8 s (bands at 162 k-points) on 16 vCPUs (AMD EPYC), summing to 34 s.", "BoltzTraP2, band interpolation and Boltzmann transport (6 atoms, 6 bands, 672 irreducible k-points): 14 s on 4 vCPUs (AMD EPYC).", "Together these used 11 vCPU-minutes."]}}